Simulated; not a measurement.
{"formula": "Nb3V3B4", "space_group": "Amm2", "property": "electric field gradients and quadrupole couplings", "method": {"name": "r²SCAN", "program": "dft", "known_error": "In our tests on 74 crystals, 83 quadrupole couplings of various elements lay typically 10% from the measured ones, and within 25% four times in five, though small ones can be far off."}, "notes": ["The gradients are for atoms at rest. Vzz is the tensor's principal value of largest size. A coupling is the size of eQVzz/h, for the isotope's tabulated quadrupole moment Q (Stone, IAEA, INDC(NDS)-0833, 2021). A site's number counts its element's sites in the structure's order."], "caution": "Some of these results are doubtful; see the notes after them.", "values": {"sites": {"Nb1": {"Vzz_1e21_V_per_m2": -1.56, "asymmetry": 0.15, "isotope": "93Nb", "quadrupole_coupling_size_MHz": 12.0, "highest_NQR_line_MHz": 2.0}, "Nb2": {"Vzz_1e21_V_per_m2": 2.31, "asymmetry": 0.9, "isotope": "93Nb", "quadrupole_coupling_size_MHz": 17.9, "highest_NQR_line_MHz": 2.78}, "V1": {"Vzz_1e21_V_per_m2": 2.11, "asymmetry": 0.98, "isotope": "51V", "quadrupole_coupling_size_MHz": 2.65, "highest_NQR_line_MHz": 0.509}, "V2": {"Vzz_1e21_V_per_m2": 1.42, "asymmetry": 0.5, "isotope": "51V", "quadrupole_coupling_size_MHz": 1.79, "highest_NQR_line_MHz": 0.374}, "B1": {"Vzz_1e21_V_per_m2": 0.09, "asymmetry": 0.18, "Vzz_axis": "along c (towards a neighbouring B)", "isotope": "11B", "quadrupole_coupling_size_MHz": 0.091, "highest_NQR_line_MHz": 0.046}, "B2": {"Vzz_1e21_V_per_m2": -0.27, "asymmetry": 0.27, "Vzz_axis": "along b", "isotope": "11B", "quadrupole_coupling_size_MHz": 0.269, "highest_NQR_line_MHz": 0.136}, "B3": {"Vzz_1e21_V_per_m2": -0.28, "asymmetry": 0.02, "Vzz_axis": "at 32° to its shortest bond (to B)", "isotope": "11B", "quadrupole_coupling_size_MHz": 0.273, "highest_NQR_line_MHz": 0.136}}}, "structure": {"cell": {"a": 3.2, "b": 8.426, "c": 8.379}, "sites": [["Nb", "2a", 0, 0, 0], ["Nb", "4d", 0, 0.1813, 0.3232], ["V", "2a", 0, 0, 0.6421], ["V", "4e", 0.5, 0.2463, 0.5729], ["B", "2b", 0.5, 0, 0.2136], ["B", "2b", 0.5, 0, 0.4375], ["B", "4e", 0.5, 0.1061, 0.8143]], "relaxed_in": "r²SCAN", "starting_structure": "a calculated one from the Alexandria database"}, "ground_state": {"method": "r²SCAN", "program": "dft", "energy_above_hull_meV_per_atom": 30, "magnetic_order": "none"}, "notes_on_the_results": {"notes": ["By Löwdin's projections, B1's p orbital along the axis of Vzz holds 0.87 electrons, and the two across it 0.92 each on average; B2's p orbital along the axis of Vzz holds 0.96 electrons, and the two across it 0.89 each on average; B3's p orbital along the axis of Vzz holds 0.92 electrons, and the two across it 0.91 each on average. These counts move charge from anions to cations, so they compare only between sites with like neighbours, and to about 0.03 electron. In our tests an imbalance of under 0.2 electron followed the gradient poorly.", "At Nb1, Nb2, V1 and V2, a coarser mesh of k-points may change the gradient by up to a quarter, or by 0.04 × 10²¹ V/m² where it is small.", "Where the asymmetry is near 1, Vzz's sign and axis say little."]}, "run_times": {"this_property": ["r²SCAN single point with electric field gradients, 2 runs (10 atoms): 20 s (1,620 k-points) and 28 s (3,528 k-points) on 16 vCPUs (AMD EPYC).", "r²SCAN single point (10 atoms, 800 k-points): 41 s on 4 vCPUs (AMD EPYC).", "Together these used 16 vCPU-minutes."]}}